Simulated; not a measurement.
{"formula": "Ba4Se2BrCl", "space_group": "P2/m", "property": "orbital make-up of the electronic states", "method": {"name": "r²SCAN+rVV10, with Löwdin's projections of the states", "program": "our DFT code", "known_error": "In our tests on 61 crystals, our DFT code and VASP agreed within 0.05 eV on a centre and 1 point on a share nine times in ten, but another choice of orbitals often changes a share by 10 to 60% of itself, and typically moves a centre by 0.1 eV, or by 0.3 for an early metal's d and 0.7 for a metal's p."}, "notes": ["Our DFT code projects the states on free atoms' orbitals, made orthogonal by Löwdin's method, and our own script averages over energy, so counts and shares are approximate.", "A shell's centre is the mean energy of the middle 80% of its filled states, over all its element's atoms, and its marks are the means around their 10% and 90% points. Its count includes its share of the bonds, so a formally empty shell has one too.", "Energies are from the Fermi level, and states are counted down to −17 eV. A shell may have gaps between its marks, so its centre is a mean and needn't be a level. Weight in a distant band can pull a mark far out, and the centre too.", "Densities of states are of both spins, and are converged to about 5%, except beside narrow peaks and in dips. Those at the Fermi level are averaged over about 0.1 eV, so beside a steep edge they take in its tail.", "The rest of the states lies in shells that aren't named, such as most elements' outer s, or in no orbital, as between the atoms. Most metals' empty p shells aren't projected on, so their neighbours' counts and shares take in part of that weight.", "The empty d shell of Ba is projected on for the shares, and not for the counts.", "The d shell of Ba is wide enough to take in part of the neighbours' states, so its weight at the Fermi level can be too high.", "These states are calculated without spin–orbit coupling, which would split Ba 5p, Br 4p and Se 4p."], "values": {"filled_shells": {"Ba 5p": {"electrons_per_atom": 5.9, "centre_eV": -14.95, "lower_mark_eV": -15.5, "upper_mark_eV": -14.3}, "Se 4p": {"electrons_per_atom": 5.4, "centre_eV": -3.96, "lower_mark_eV": -4.4, "upper_mark_eV": -3.8}, "Br 4p": {"electrons_per_atom": 5.7, "centre_eV": -6.39, "lower_mark_eV": -6.6, "upper_mark_eV": -6.3}, "Cl 3p": {"electrons_per_atom": 5.8, "centre_eV": -6.74, "lower_mark_eV": -6.8, "upper_mark_eV": -6.6}}, "states_at_the_fermi_level_per_eV_per_atom": 0.43, "mean_states_per_eV_per_atom_in_ranges_from_the_fermi_level": {"−1.5 to 0 eV": 0.17, "−0.3 to 0 eV": 0.39, "0 to 0.3 eV": 0.46, "0 to 1.5 eV": 0.69}, "shares_at_the_fermi_level_percent": {"Ba 5d": 89, "Se 4p": 2, "Br 4p": 1, "Cl 3p": 1, "the rest": 7}, "states_at_the_fermi_level_per_eV_per_atom_of_its_element": {"Ba 5d": 0.76, "Se 4p": 0.036, "Br 4p": 0.036, "Cl 3p": 0.035}}, "structure": {"cell": {"a": 7.896, "b": 4.63, "c": 8.018, "beta": 109.9}, "sites": [["Ba", "2m", 0.2386, 0, 0.7427], ["Ba", "2n", 0.241, 0.5, 0.2507], ["Se", "1a", 0, 0, 0], ["Se", "1f", 0, 0.5, 0.5], ["Br", "1e", 0.5, 0.5, 0], ["Cl", "1g", 0.5, 0, 0.5]], "relaxed_in": "r²SCAN+rVV10", "starting_structure": "a calculated one from the Alexandria database"}, "ground_state": {"method": "r²SCAN+rVV10", "program": "our DFT code", "energy_above_hull_meV_per_atom": 31, "magnetic_order": "none"}, "notes_on_the_results": {"notes": ["Within 1.5 eV of the Fermi level the density of states, per eV and atom and averaged over about 0.1 eV, is highest (0.98) at +1.45 eV. Unaveraged, it is under 0.002, as in a gap or a very light band, from about −3.66 to −1.01 eV."]}, "run_times": {"this_property": ["Our DFT code, r²SCAN+rVV10 single point with density of states, 2 runs (8 atoms, 200 k-points, 1,134-point k-mesh for the density of states): 67 to 69 s each on 16 vCPUs (Intel Xeon).", "Of these, the runs added for the analysis of the shells (methods run: r²SCAN+rVV10) used 18 vCPU-minutes.", "Of these, the runs added for the analysis of the Fermi level (methods run: r²SCAN+rVV10) used 18 vCPU-minutes.", "A calculation may also rest on runs that weren't added for it."]}}